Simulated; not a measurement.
{"film": "amorphous In–Ga–Zn oxide (In:Ga:Zn = 2:3:1)", "defect": "two H in an oxygen vacancy", "series": "Pairs of H in oxygen vacancies in amorphous In–Ga–Zn oxide (In:Ga:Zn = 2:3:1), from site to site", "method": "Plane-wave PAW DFT in our DFT code, at the one k-point (¼, ¼, ¼) and at the film's own fixed lattice. r²SCAN found the structures, with the middle of a smooth cutoff at 330 eV in the searches and then at 540 eV. HSE06, DD-PBE0 and HISS are single points at those structures, at 510 eV. DD-PBE0 has 1/ε∞ = 0.282 of exact exchange, by the film's calculated ε∞, and HISS is a double range-separated hybrid. An even number of electrons was relaxed without spin, and then tested for a lower magnetic state in r²SCAN, but in the hybrids only at saddles with a narrow gap. \"HSE06, relaxed\" is no single point, but has each structure converged again in HSE06. At each charge DFT relaxed starting structures about the site, and for a full shell that stayed there a learned potential proposed more. The lowest form at the site was taken, which needn't be the lowest in the cell. Where hops were searched, it then settled, step by step, into any lower minimum that it reaches with its electrons kept, either over less than 0.2 eV or, if that minimum is no hop away, by a way no higher than its lowest hop. Values are for the settled form unless they say otherwise. At charge 0 only forms with both H on metals were searched, and others may lie lower. At +2, which was searched less widely, the pair is H₂, or one H on metal with a hydroxyl near it. A formation energy has the Fermi level at the conduction edge, counts O from ½O₂ and H from ½H₂ at rest, and has Kumagai and Oba's correction for a charge's images. A level (q/q′) is the Fermi level at which those charges tie. Levels are counted from the same method's conduction edge in the perfect cell, with its atoms at rest, so a negative one is in the gap and a positive one in the band. That edge is at Γ, from a 2×2×2 mesh. Electrons that spread over more than a quarter of the atoms are the band's, and give no value. Atoms' shares and charges, lengths and harmonic wavenumbers are r²SCAN's. A free energy adds the ideal gas and three modes for each atom that comes or goes, and no other change in the film's vibrations or edges. To see whether the glass itself had relaxed, each full shell's form was undone, with any missing O put back in the best of up to 25 holes. A form one hop away wasn't, and may include such a gain. It's the end of one of the lowest few hops, and others may end lower. In, Ga and Zn count as bonded to O within 2.65, 2.35 and 2.5 Å, and to H within 2.45, 2.2 and 2.25. A bond to O is broken or made if it passes that by 0.15 Å on both sides. Coordinates are in Å from the O, the vacant site, the H or the middle of two H.", "film's_making": "The film is modelled by 8 cubic, periodic and stoichiometric cells of 174 atoms, with no surface and no hydrogen of their own. A learned potential cooled each from a melt, at 10 K/ps from 1,900 to 700 K, at no pressure. r²SCAN relaxed the cells to zero pressure, though a cube keeps a shear stress of about 1 GPa, and aged them: it put a vacancy (neutral, and +2) or a proton at each O, or a hydride beside each metal atom, relaxed, undid that and relaxed again, and kept any form that was over 0.04 eV lower with no O–O or metal–metal bond. A wider search can still find lower ones. A sputtered or ALD film isn't made so, and its structure may differ.", "known_errors": "At 34 sites r²SCAN's search was repeated with twice the effort and another seed. Of their 60 forms, 49 kept their energy within 0.05 eV. Seven came out lower, by up to 0.4 eV (about 30% of r²SCAN's gap), and four higher, by up to 0.75. Forms in five compositions were relaxed again in cells eight times as large, in r²SCAN at the lower cutoff and with no new search. Some bare vacancies then gave their electrons to the band, and fell by 0.4 to 1.5 eV (30% of r²SCAN's gap or more), so the small cell can hold forms that a film wouldn't. They were all three neutral ones whose filled level lay within 0.3 eV of the conduction edge, three of 13 from there to 0.7, and seven of nine at +1 within 0.6, but none of 13 deeper forms. With electrons kept at the defect, 39 levels moved by 0.05 eV (root mean square; 4% of that gap), and 81 formation energies by 0.06, but 20 others, in which more than five atoms move over 0.5 Å, by 0.18 (15%). At the same structures, 16 r²SCAN levels differed in VASP by 0.04 eV, and 40 formation energies by 0.07 (root mean squares; 3 and 5% of the gap). From each method's conduction edge, 29 levels lay on average 0.57 eV higher in r²SCAN than in the RPA with G₀W₀'s edge, and 0.40 higher in HSE06 (19 and 14% of G₀W₀'s gap). DD-PBE0's and HISS's differed from the RPA's by 2 and 5% of it (root mean squares), though their gaps are 17% wider.", "lab_check": "We found no measured thermodynamic level or formation energy of this defect in an amorphous film, so those and their trends with composition are unchecked. HSE06's gap of amorphous InGaZnO₄ is 21% under measured ones, and DD-PBE0's and HISS's are 8 to 9% over.", "cell": {"atoms": "In24 Ga36 Zn12 O102", "side_Å": 12.95, "film's_density_g/cm³": 5.81}, "site": "cell 5, site 104 (InGa2), an O that was chosen at random, apart from its cell's others, but its defect then led to a lower form of the cell, in which it needn't be a typical one", "that_O_in_the_perfect_film": {"its_metals_(and_how_many_O_each_has)": "Ga at 1.85 Å (4 O), Ga at 2.06 Å (6 O), In at 2.13 Å (6 O)", "Bader_charge_e": -1.31, "electron's_potential_energy_over_the_mean_at_O_eV": -0.19}, "cell's_gap_eV": {"r²SCAN": 1.49, "HSE06": 2.59, "DD-PBE0": 3.61, "HISS": 3.57, "HSE06, relaxed": 2.64}, "calculated_static_permittivity_in_the_correction": 12.9, "charges": [{"charge": "+2", "starting_structures": "31, of which 1 went to another place or bonding", "hydrogen_is": "one H on metal and a hydroxyl", "hydrogen": [{"nearest_O_Å": 2.738, "its_metals": "Ga at 1.64 Å (3 O), In at 2.11 Å (5 O)", "other_H_Å": 2.662, "Bader_charge_e": -0.47}, {"nearest_O_Å": 0.971, "next_O_Å": 2.47, "between_those_O_Å": 3.41, "nearest_O's_metals": "Zn at 2.23 Å (5 O), Ga at 2.32 Å (5 O), In at 2.39 Å (6 O), In at 2.45 Å (6 O)", "other_H_Å": 2.662, "Bader_charge_e": 0.57}], "from_the_chosen_site_Å": 1.48, "film's_change": {"furthest_move": "Ga by 0.47 Å"}, "H's_wavenumbers_cm⁻¹": [3658, 1592, 815, 783, 768, 614], "formation_energy_eV": {"r²SCAN": 2.94, "HSE06": 3.24, "DD-PBE0": 4.13, "HISS": 4.3, "HSE06, relaxed": 3.28}, "of_which_the_images'_correction_in_r²SCAN_eV": 0.47, "to_add_for_a_free_energy_eV": {"for its O, against 0.2 bar of O₂": {"100 °C": -0.39}, "for its H, against 0.05 bar of H₂": {"100 °C": 0.74}, "note": "Those two gases can't be in equilibrium together. In H₂, water sets a far lower potential for O, which wasn't calculated."}}, {"charge": "+1", "starting_structures": "2, of which 1 trapped their charge elsewhere in the film and 1 gave electrons to the conduction band", "no_form": "r²SCAN found none here, and the hybrids weren't tried."}, {"charge": "0", "starting_structures": "35", "hydrogen_is": "two H on metals", "hydrogen": [{"nearest_O_Å": 2.479, "its_metals": "In at 1.85 Å (4 O), In at 1.91 Å (4 O)", "other_H_Å": 2.146, "Bader_charge_e": -0.44}, {"nearest_O_Å": 2.685, "its_metals": "Ga at 1.56 Å (3 O), In at 2.34 Å (4 O)", "other_H_Å": 2.146, "Bader_charge_e": -0.43}], "from_the_chosen_site_Å": 0.38, "film's_change": {"furthest_move": "Ga by 0.45 Å", "bonds_made": "1 Ga–O"}, "H's_wavenumbers_cm⁻¹": [1882, 1490, 1135, 746, 644, 562], "formation_energy_eV": {"r²SCAN": 4.04, "HSE06": 3.93, "DD-PBE0": 3.95, "HISS": 4.21, "HSE06, relaxed": 3.94}, "to_add_for_a_free_energy_eV": {"for its O, against 0.2 bar of O₂": {"100 °C": -0.39}, "for its H, against 0.05 bar of H₂": {"100 °C": 0.63, "250 °C": 0.87}, "note": "Those two gases can't be in equilibrium together. In H₂, water sets a far lower potential for O, which wasn't calculated."}}], "level_(+2/0)_from_the_conduction_edge_eV": {"r²SCAN": 0.55, "HSE06": 0.35, "DD-PBE0": -0.09, "HISS": -0.05, "HSE06, relaxed": 0.33}, "stable_charge_at_the_conduction_edge,_before_any_hop": {"r²SCAN": "+2", "HSE06": "+2", "DD-PBE0": "0", "HISS": "0", "HSE06, relaxed": "+2"}, "those_methods_agree_on_it": false, "notes": ["Adding this defect and undoing it lowered the cell by 0.42 eV in r²SCAN, so the search began again from the lower cell, in which the chosen O may have moved, and all values are counted from that."], "note_on_the_runs": "A run of rough relaxations has up to four, with the time of all and the steps of the longest.", "run_times": ["rough r²SCAN relaxations of a search, in our DFT code, 69 runs (174 to 175 atoms): 71 to 1,858 s each on 4 vCPUs (AMD EPYC, Intel Xeon).", "relaxations with a learned potential, and not DFT, 6 runs (175 atoms): 4 to 7 s each on one shared H100.", "r²SCAN relaxation and single point, in our DFT code, 5 runs (174 to 175 atoms): 178 to 622 s each on 8 vCPUs (AMD EPYC, Intel Xeon).", "single points in HSE06, DD-PBE0, HISS, with the search for lower states, in our DFT code, 3 runs (174 to 175 atoms): 42 to 66 s each on one H100.", "HSE06 relaxation and single point, in our DFT code, 3 runs (174 to 175 atoms): 23 to 26 s each on one H100.", "r²SCAN force constants by finite differences, in our DFT code, 3 runs (174 to 175 atoms): 658 to 984 s each on 8 vCPUs (AMD EPYC, Intel Xeon).", "the molecule O₂ in each method, in our DFT code (2 atoms): 42 s on one H200.", "the molecule H₂ in each method, in our DFT code (2 atoms): 59 s on one H200.", "single points in r²SCAN, HSE06, DD-PBE0, HISS, with the search for lower states, in our DFT code (174 atoms): 135 s on one H100.", "single points in HSE06, with the search for lower states, in our DFT code (174 atoms): 40 s on one H100."]}